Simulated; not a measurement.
{"formula": "KNaLaTaO5", "space_group": "P4/nmm", "property": "infrared spectrum", "method": {"name": "r²SCAN, from the harmonic vibrations at Γ and the Born charges", "program": "dft", "known_error": "In our tests of r²SCAN on 200 measured infrared and Raman lines of 41 crystals, half of the frequencies were within 1.6% and nine in ten within 7%, soft ones worst, but no intensity was compared with a measurement."}, "notes": ["By symmetry, the optical modes are 5A1g + 3B1g + 2B2g + 8Eg, seen in Raman spectra alone; 6A2u + 7Eu, seen in infrared spectra alone; and A1u + A2g + 2B1u + B2u, seen in neither.", "Only a few kinds of bond are examined in naming a mode's motion, so it may also stretch others.", "The lines are at their harmonic, transverse frequencies. Stability away from Γ wasn't calculated. Intensities are areas, averaged over directions and for a mole of the formula as it's written. A relative one has the largest as 100, and is null where symmetry forbids the line. Brackets give the direction of the field that is absorbed. Only the main shares of the kinetic energy are given.", "The values leave out spin–orbit coupling.", "The remaining notes are on the crystal's structure and ground state.", "In a wide-gap oxide of Ti, V, Nb, Ta, Mo or W, the gap in r²SCAN is typically 0 to 15% below the measured edge of absorption, by our tests."], "values": {"infrared_active_lines": 13, "strongest_line_cm-1": 340, "its_intensity_km_per_mol": 2033, "total_intensity_km_per_mol": 5557, "highest_polar_longitudinal_frequency_cm-1": 856, "lines": [{"frequency_cm-1": 68, "symmetry": "B1g", "relative_intensity": null, "raman_active": true, "kinetic_energy": "K 90%"}, {"frequency_cm-1": 77, "symmetry": "A2u (∥ c)", "relative_intensity": 6, "raman_active": false, "kinetic_energy": "K 88%"}, {"frequency_cm-1": 83, "symmetry": "Eg", "relative_intensity": null, "raman_active": true, "kinetic_energy": "Ta 63%", "motion": "shifts TaO₅ groups"}, {"frequency_cm-1": 99, "symmetry": "Eu (⊥ c)", "relative_intensity": 1, "raman_active": false, "kinetic_energy": "K 83%"}, {"frequency_cm-1": 115, "symmetry": "Eg", "relative_intensity": null, "raman_active": true, "kinetic_energy": "K 80%"}, {"frequency_cm-1": 119, "symmetry": "B1g", "relative_intensity": null, "raman_active": true, "kinetic_energy": "La 90%"}, {"frequency_cm-1": 142, "symmetry": "Eu (⊥ c)", "relative_intensity": 22, "raman_active": false, "kinetic_energy": "La 42%, O 29%, Ta 22%"}, {"frequency_cm-1": 146, "symmetry": "A1g", "relative_intensity": null, "raman_active": true, "kinetic_energy": "Ta 84%", "motion": "shifts TaO₅ groups"}, {"frequency_cm-1": 148, "symmetry": "Eg", "relative_intensity": null, "raman_active": true, "kinetic_energy": "La 70%, Na 15%"}, {"frequency_cm-1": 164, "symmetry": "A2g", "relative_intensity": null, "raman_active": false, "kinetic_energy": "O 100%", "motion": "turns TaO₅ groups"}, {"frequency_cm-1": 165, "symmetry": "B1u", "relative_intensity": null, "raman_active": false, "kinetic_energy": "O 100%", "motion": "bends TaO₅ groups"}, {"frequency_cm-1": 172, "symmetry": "Eu (⊥ c)", "relative_intensity": 1, "raman_active": false, "kinetic_energy": "O 75%", "motion": "turns TaO₅ groups"}, {"frequency_cm-1": 182, "symmetry": "Eg", "relative_intensity": null, "raman_active": true, "kinetic_energy": "O 80%", "motion": "turns TaO₅ groups"}, {"frequency_cm-1": 189, "symmetry": "A2u (∥ c)", "relative_intensity": 2, "raman_active": false, "kinetic_energy": "La 62%, Ta 32%"}, {"frequency_cm-1": 226, "symmetry": "A1u", "relative_intensity": null, "raman_active": false, "kinetic_energy": "O 100%", "motion": "turns TaO₅ groups"}, {"frequency_cm-1": 228, "symmetry": "Eu (⊥ c)", "relative_intensity": 6, "raman_active": false, "kinetic_energy": "Na 89%"}, {"frequency_cm-1": 236, "symmetry": "A1g", "relative_intensity": null, "raman_active": true, "kinetic_energy": "Na 92%"}, {"frequency_cm-1": 243, "symmetry": "A2u (∥ c)", "relative_intensity": 3, "raman_active": false, "kinetic_energy": "Na 94%"}, {"frequency_cm-1": 248, "symmetry": "Eg", "relative_intensity": null, "raman_active": true, "kinetic_energy": "Na 67%, O 21%"}, {"frequency_cm-1": 249, "symmetry": "B2g", "relative_intensity": null, "raman_active": true, "kinetic_energy": "O 100%", "motion": "bends TaO₅ groups"}, {"frequency_cm-1": 282, "symmetry": "Eu (⊥ c)", "relative_intensity": 12, "raman_active": false, "kinetic_energy": "O 99%", "motion": "bends TaO₅ groups"}, {"frequency_cm-1": 337, "symmetry": "Eg", "relative_intensity": null, "raman_active": true, "kinetic_energy": "O 98%", "motion": "bends TaO₅ groups"}, {"frequency_cm-1": 340, "symmetry": "Eu (⊥ c)", "relative_intensity": 100, "raman_active": false, "kinetic_energy": "O 80%, Ta 19%", "motion": "bends TaO₅ groups"}, {"frequency_cm-1": 369, "symmetry": "Eg", "relative_intensity": null, "raman_active": true, "kinetic_energy": "O 80%, Ta 16%", "motion": "bends TaO₅ groups"}, {"frequency_cm-1": 378, "symmetry": "A2u (∥ c)", "relative_intensity": 22, "raman_active": false, "kinetic_energy": "O 80%", "motion": "bends TaO₅ groups"}, {"frequency_cm-1": 421, "symmetry": "A1g", "relative_intensity": null, "raman_active": true, "kinetic_energy": "O 94%", "motion": "bends TaO₅ groups"}, {"frequency_cm-1": 473, "symmetry": "B1g", "relative_intensity": null, "raman_active": true, "kinetic_energy": "O 100%", "motion": "bends TaO₅ groups"}, {"frequency_cm-1": 521, "symmetry": "B1u", "relative_intensity": null, "raman_active": false, "kinetic_energy": "O 100%", "motion": "stretches Ta–O antisymmetrically"}, {"frequency_cm-1": 545, "symmetry": "B2g", "relative_intensity": null, "raman_active": true, "kinetic_energy": "O 100%", "motion": "stretches Ta–O antisymmetrically"}, {"frequency_cm-1": 548, "symmetry": "B2u", "relative_intensity": null, "raman_active": false, "kinetic_energy": "O 100%", "motion": "bends TaO₅ groups"}, {"frequency_cm-1": 569, "symmetry": "Eu (⊥ c)", "relative_intensity": 59, "raman_active": false, "kinetic_energy": "O 94%", "motion": "stretches Ta–O antisymmetrically"}, {"frequency_cm-1": 577, "symmetry": "Eg", "relative_intensity": null, "raman_active": true, "kinetic_energy": "O 92%", "motion": "stretches Ta–O antisymmetrically"}, {"frequency_cm-1": 716, "symmetry": "A2u (∥ c)", "relative_intensity": 25, "raman_active": false, "kinetic_energy": "O 94%", "motion": "stretches Ta–O"}, {"frequency_cm-1": 730, "symmetry": "A1g", "relative_intensity": null, "raman_active": true, "kinetic_energy": "O 93%", "motion": "stretches Ta–O"}, {"frequency_cm-1": 823, "symmetry": "A1g", "relative_intensity": null, "raman_active": true, "kinetic_energy": "O 96%", "motion": "stretches Ta–O"}, {"frequency_cm-1": 826, "symmetry": "A2u (∥ c)", "relative_intensity": 13, "raman_active": false, "kinetic_energy": "O 96%", "motion": "stretches Ta–O"}]}, "structure": {"origin_choice": 2, "cell": {"a": 5.801, "c": 8.272}, "sites": [["K", "2a", 0.75, 0.25, 0], ["Na", "2c", 0.25, 0.25, 0.2408], ["La", "2b", 0.75, 0.25, 0.5], ["Ta", "2c", 0.25, 0.25, 0.7463], ["O", "2c", 0.25, 0.25, 0.9684], ["O", "8j", 0.0218, 0.0218, 0.6763]], "relaxed_in": "r²SCAN", "starting_structure": "a calculated one from the Materials Project"}, "ground_state": {"method": "r²SCAN", "program": "dft", "energy_above_hull_meV_per_atom": 0, "magnetic_order": "none"}, "notes_on_the_results": {"notes": ["The Born charges, as means over directions and each element's atoms, are 1.22 for K, 1.19 for Na, 3.85 for La, 4.22 for Ta and −2.10 for O. A line's dipole needn't follow from the mean Born charges, since their principal values run from 3.27 to 4.69 for Ta and from −3.14 to −1.08 for O."]}, "run_times": {"this_property": ["r²SCAN DFPT Γ-point phonons, permittivity and Born charges with their ground state (18 atoms, 36 k-points, further k-points of its own for the field's response): 2.6 min on 4 vCPUs (Intel Xeon Platinum 8175M)."]}}